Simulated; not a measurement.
{"formula": "RhAuZn", "space_group": "P6_3/mmc", "property": "orbital make-up of the electronic states", "method": {"name": "r²SCAN, with Löwdin's projections of the states", "program": "our DFT code", "known_error": "In our tests on 61 crystals, our DFT code and VASP agreed within 0.05 eV on a centre and 1 point on a share nine times in ten, but another choice of orbitals often changes a share by 10 to 60% of itself, and typically moves a centre by 0.1 eV, or by 0.3 for an early metal's d and 0.7 for a metal's p."}, "notes": ["Our DFT code projects the states on free atoms' orbitals, made orthogonal by Löwdin's method, and our own script averages over energy, so counts and shares are approximate.", "A shell's centre is the mean energy of the middle 80% of its filled states, over all its element's atoms, and its marks are the means around their 10% and 90% points. Its count includes its share of the bonds, so a formally empty shell has one too.", "In our tests against measurement (in arXiv:1505.05245 and arXiv:2007.11150), r²SCAN put the d states of Zn and Cd 1.6 to 3.2 eV too high.", "Energies are from the Fermi level, and states are counted down to −12 eV, or −17 for Zn 3d. A shell may have gaps between its marks, so its centre is a mean and needn't be a level. Weight in a distant band can pull a mark far out, and the centre too.", "Densities of states are of both spins, and are converged to about 5%, except beside narrow peaks and in dips. Those at the Fermi level are averaged over about 0.1 eV, so beside a steep edge they take in its tail.", "The rest of the states lies in shells that aren't named, such as most elements' outer s, or in no orbital, as between the atoms. Most metals' empty p shells aren't projected on, so their neighbours' counts and shares take in part of that weight.", "These states are calculated without spin–orbit coupling, which would split Au 5d."], "values": {"filled_shells": {"Rh 4d": {"electrons_per_atom": 8.8, "centre_eV": -1.79, "lower_mark_eV": -4.9, "upper_mark_eV": -0.6}, "Au 5d": {"electrons_per_atom": 9.7, "centre_eV": -4.57, "lower_mark_eV": -6.5, "upper_mark_eV": -2.0}, "Zn 3d": {"electrons_per_atom": 10.0, "centre_eV": -7.08, "lower_mark_eV": -7.4, "upper_mark_eV": -6.1}}, "states_at_the_fermi_level_per_eV_per_atom": 0.16, "mean_states_per_eV_per_atom_in_ranges_from_the_fermi_level": {"−1.5 to 0 eV": 1.24, "−0.3 to 0 eV": 0.24, "0 to 0.3 eV": 0.17, "0 to 1.5 eV": 0.32}, "shares_at_the_fermi_level_percent": {"Rh 4d": 56, "Au 5d": 10, "Zn 3d": 1, "the rest": 32}, "states_at_the_fermi_level_per_eV_per_atom_of_its_element": {"Rh 4d": 0.28, "Au 5d": 0.051, "Zn 3d": 0.005}}, "structure": {"cell": {"a": 4.381, "c": 5.369}, "sites": [["Rh", "2c", "1/3", "2/3", 0.25], ["Au", "2a", 0, 0, 0], ["Zn", "2d", "1/3", "2/3", 0.75]], "relaxed_in": "r²SCAN", "starting_structure": "a calculated one from the Alexandria database"}, "ground_state": {"method": "r²SCAN", "program": "our DFT code", "energy_above_hull_meV_per_atom": 91, "magnetic_order": "none"}, "notes_on_the_results": {"notes": ["Within 1.5 eV of the Fermi level the density of states, per eV and atom and averaged over about 0.1 eV, is highest (1.90) at −1.40 eV. It stays above half of that from −2.12 to −0.48 eV, which reaches beyond those 1.5 eV. Within 1.5 eV of the Fermi level it is lowest (0.16) at the Fermi level."]}, "run_times": {"this_property": ["Our DFT code, r²SCAN single point with density of states (6 atoms, 567 k-points, 3,468-point k-mesh for the density of states): 23 s on 4 vCPUs (AMD EPYC)."]}}